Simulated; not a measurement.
{"step": "CH2OH* → CH2* + OH*", "face": "tetragonal MoSi₂(110)", "about": "Part of a network of reactions for the thermal atomic layer deposition of MoSi2 on itself. The slab was cut from the crystal at rev-vdW-DF2's lattice (a = 3.215, c = 7.867 Å), and is 6.8 Å thick, with its lowest 50% of atoms held and Mo and Si outermost. In rev-vdW-DF2 its surface energy is 8% above that of the lowest face that was tried, (112), at chemical potentials midway between those of the film's equilibria with its two neighbouring solids. In rev-vdW-DF2's tests of this slab with Cl, CO and an adatom, a finer k-mesh than the energies' moved an energy of adsorption by up to 0.005 eV (0.2%), a wider cell (where the site was the same) by 0.007 eV (0.3%), and more held layers by 0.04 eV (2.1%), where the percentages are of those energies' mean size. The film is taken to be this form of the crystal, though it may grow in another, or be amorphous.", "method": "Plane-wave PAW DFT in our DFT code. rev-vdW-DF2 made the structures and vibrations, from starts that learned potentials proposed, and r²SCAN+rVV10, optB88-vdW and RPBE are single points on those structures. optB88-vdW is close kin to rev-vdW-DF2, so their agreement shows little, and RPBE has no dispersion, so it binds large fragments too weakly. A star marks what is adsorbed. Each fragment is alone in its cell on a clean face, where a film that grows is crowded and rough. Energies are electronic, with no zero-point energy unless they say so. The slab is Mo28Si56, with its lowest 42 atoms held, in a cell of 1.25 nm² by 22.5 Å, with a dipole correction. Its k-mesh is 2×2 shifted for structures and 3×3 for energies, which are extrapolated from a Gaussian smearing of 0.2 eV. Each energy had a search for lower electronic states. rev-vdW-DF2's also tested for a magnet, and the other methods have spin only where it found one. Wavenumbers are with the slab held still, so by the reduced mass the stretch of a bond to one of its atoms is too low, by up to about half where that atom is much the lighter. Reactants and products are each at their lowest found, and apart, from runs that aren't among those timed here. Atoms count as bonded within 1.22 times the sum of their covalent radii plus 0.1 Å, and hollows of different stacking aren't told apart.", "search": "The learned potential PET-MAD began 18 scans and 40 guesses with the bonds half made, and refined the lowest, which it also tried at 24 other places. Another learned potential climbed from 32 copies of the lowest tops. DFT tried 4 of the lowest paths, and a lower one may exist. Moves between sites and conformers are taken to be faster than the step. One calculator jumped between all these structures, which is the likely cause of any warning on its trajectory's energy.", "known_errors": ["Against 15 barriers of small molecules on Ru, Rh, Ir and NiAl, derived from measurements (three are those of functionals that match molecular beams, one of them RPBE), the mean absolute error was 0.41 eV (46% of the mean size) in rev-vdW-DF2, 0.50 (55%) in r²SCAN+rVV10, 0.35 (39%) in optB88-vdW and 0.16 (18%) in RPBE. On average rev-vdW-DF2 put the 7 from the gas 0.56 eV (77%) too low, the 5 splittings on the surface 0.29 eV (31%) too low and the 3 recombinations 0.28 eV (22%) too high. In rev-vdW-DF2, 29 differences between them of over 0.2 eV (0.87 on average) were 58% off, and 86% had the right sign. So rev-vdW-DF2 missed our pass mark (0.2 eV and 25%, with differences under 50% off and 85% right in sign). RPBE met it. Trends between faces are barely tested. No measured case had a halogen, a precursor or a large ligand, or was on Mo or a silicide.", "A random 162 steps were searched again on PET-MAD alone, about three times as hard and from another seed. In rev-vdW-DF2 its top was over 0.1 eV lower (about 14% of a typical barrier) in 24, and that much higher in 11. Only 10 of the lower ones were converged saddles that lead to the products, and those were at most 0.5 eV lower.", "As a test of the program alone, VASP made r²SCAN+rVV10 single points on the same structures for 1099 steps of smaller fragments without spin. Its barriers differed from our DFT code's by a mean 0.004 eV (0.6% of their mean size), and by at most 0.03."], "outcome": "The top is a saddle that was converged on DFT's forces, with a negative curvature along its mode. DFT relaxations from its two sides gave the structures before and after it. Those could stop at 0.05 eV/Å, so either may be a shelf and no true minimum.", "top_above_the_reactants_eV": {"rev-vdW-DF2": 0.42, "r²SCAN+rVV10": 0.48, "optB88-vdW": 0.43, "RPBE": 0.47, "range": "0.06 eV, 13% of their mean size (0.06 eV without RPBE)"}, "reaction_energy_eV": {"rev-vdW-DF2": -1.29, "r²SCAN+rVV10": -1.46, "optB88-vdW": -1.22, "RPBE": -1.11, "range": "0.35 eV, 28% of their mean size (0.24 eV without RPBE)", "signs": "agree"}, "rates": {"about": "By transition-state theory, at kT/h over the highest in free energy of the top and the two sides, with no tunnelling, diffusion or count of equivalent paths. Where two fragments meet, a constant is per site, and is to be multiplied by both coverages. The adsorbate's atoms vibrate harmonically on a rigid slab, with imaginary modes and those under 50 cm⁻¹ raised to that, which understates the entropy of what is loosely bound.", "°C": [200, 300, 400], "forward": {"rev-vdW-DF2_zero_point_change_to_the_top_eV": -0.1, "rev-vdW-DF2_prefactor_over_the_top_at_300_°C_per_s": "9.6e+12", "log10_rate_constant_per_s": {"rev-vdW-DF2": [9.4, 10.1, 10.6], "r²SCAN+rVV10": [8.8, 9.6, 10.2], "optB88-vdW": [9.4, 10.1, 10.6], "RPBE": [8.9, 9.7, 10.2], "range": [0.6, 0.5, 0.4], "range_without_RPBE": [0.6, 0.5, 0.4]}}, "backward": {"rev-vdW-DF2_zero_point_change_to_the_top_eV": 0.02, "rev-vdW-DF2_prefactor_over_the_top_at_300_°C_per_s": "2.5e+13", "log10_rate_constant_per_s": {"rev-vdW-DF2": [-5.2, -1.9, 0.4], "r²SCAN+rVV10": [-7.5, -3.8, -1.2], "optB88-vdW": [-4.5, -1.3, 0.9], "RPBE": [-3.8, -0.7, 1.4], "range": [3.7, 3.1, 2.6], "range_without_RPBE": [3.0, 2.5, 2.1]}}}, "in_rev-vdW-DF2": {"apart": {"CH2OH*": "C to 1 Si; O to 1 Mo", "CH2*": "C to 1 Mo and 2 Si; H to 1 Mo", "OH*": "O to 1 Mo and 1 Si"}, "along_the_path": {"before": {"eV_against_the_top_on_the_structures_mesh": -0.24, "parting_C1–O4_Å": 1.53, "bonded": "C to 1 Mo; O to 1 Si"}, "top": {"eV_against_the_top_on_the_structures_mesh": 0.0, "parting_C1–O4_Å": 1.95, "bonded": "C to 1 Mo; O to 1 Si"}, "after": {"eV_against_the_top_on_the_structures_mesh": -1.09, "parting_C1–O4_Å": 2.84, "bonded": "C to 1 Mo and 1 Si; O to 1 Mo and 1 Si"}}, "at_the_top": {"bonds_to_the_slab_Å": {"C1–Mo(s)": [2.13], "O4–Si(s)": [1.81]}, "own_bonds_Å": {"C1–H2": 1.1, "C1–H3": 1.1, "O4–H5": 0.98}, "bader_charge_e": -0.82, "bader_charges_e": {"C1": -0.23, "H2": 0.03, "H3": 0.05, "O4": -1.21, "H5": 0.55}, "work_function_eV": {"clean": 4.45, "with_it": 4.18}, "d_band_centre_of_the_bonded_atoms_when_clean_eV": -0.11, "largest_move_of_a_slab_atom_Å": 0.29, "wavenumbers_cm-1": "370i 124 152 188 437 463 555 599 812 852 1029 1341 2964 3040 3571", "structure_Å": "C1 0.00 0.00 2.02; H2 0.66 -0.63 2.64; H3 -0.56 0.69 2.66; O4 -1.46 -1.28 2.08; H5 -1.21 -2.08 2.59; Mo(s) 0.33 0.48 -0.02; Si(s) -1.38 -1.54 0.28"}}, "run_times": ["a search for a fragment's poses with the learned potential PET-MAD (89 atoms): 186 s on 16 vCPUs (AMD EPYC).", "a search for a step's saddles with the learned potential PET-MAD (89 atoms): 1,019 s on 16 vCPUs (Intel Xeon).", "rev-vdW-DF2 search for a saddle and its ends in our DFT code, with the learned potential PET-MAD choosing the steps, 2 runs (89 atoms): 439 to 1,820 s each on 16 vCPUs (AMD EPYC, Intel Xeon).", "rev-vdW-DF2 relaxation of a slab in our DFT code (84 atoms): 23 s on 16 vCPUs (AMD EPYC).", "rev-vdW-DF2 single point on a slab in our DFT code, with a search for lower electronic states, 3 runs (84 to 89 atoms): 35 to 324 s each on 16 vCPUs (AMD EPYC, Intel Xeon).", "r²SCAN+rVV10 single point on a slab in our DFT code, with a search for lower electronic states, 2 runs (84 to 89 atoms): 141 to 251 s each on 16 vCPUs (AMD EPYC, Intel Xeon).", "optB88-vdW single point on a slab in our DFT code, with a search for lower electronic states, 2 runs (84 to 89 atoms): 49 to 63 s each on 16 vCPUs (AMD EPYC, Intel Xeon).", "RPBE single point on a slab in our DFT code, with a search for lower electronic states, 2 runs (84 to 89 atoms): 36 to 101 s each on 16 vCPUs (AMD EPYC, Intel Xeon).", "searches for saddles and their ends with a learned potential, and not DFT (89 atoms): 18 s on one shared H100.", "rev-vdW-DF2 force constants of an adsorbate by finite differences in our DFT code (89 atoms): 571 s on 16 vCPUs (AMD EPYC)."]}